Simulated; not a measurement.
{"formula": "AgAlSnSe4", "space_group": "I-4", "property": "Seebeck coefficient against doping and temperature", "of": {"carriers": "electrons"}, "method": {"name": "Boltzmann equation at a constant relaxation time, on HSE06's bands with spin–orbit coupling, as our own script fitted them to its levels and r²SCAN's", "program": "The DFT code and BoltzTraP2 26.3.1", "known_error": "In our only tests with gaps over 1 eV in r²SCAN, on three oxides and TiCoSb, whose gaps reach 2.2 eV, it fell short of all 14 measured coefficients, typically by a third."}, "notes": ["BoltzTraP2 interpolated the bands from 135 k-points that symmetry leaves distinct, and misses further points near the edges by about 3 meV.", "Each mass is that of one parabolic band with as many electrons and the same conductivity or Seebeck coefficient.", "The values without an axis are for grains of all orientations side by side.", "While one sign of carrier conducts, the coefficient depends on how the relaxation time changes with energy, and not on its length. The second set of values has scattering in proportion to the density of states, which in doped crystals missed measurements by more, nearly always falling short, and sometimes had the wrong sign.", "Doping only moves the Fermi level in the static crystal's bands, which is crude at 10²¹ per cm³. Phonon drag and polarons are left out, and whether the crystal can be so doped or so heated isn't calculated.", "The remaining notes are on the crystal's structure and ground state.", "r²SCAN+rVV10 puts Cu's and Ag's filled d levels too high, so such a compound's gap is typically 0.6 to 1.1 eV too narrow, and can close."], "caution": "Some of these results are doubtful; see the notes after them.", "structure": {"cell": {"a": 5.907, "c": 10.712}, "sites": [["Ag", "2a", 0, 0, 0], ["Al", "2c", 0, 0.5, 0.25], ["Sn", "2b", 0, 0, 0.5], ["Se", "8g", 0.2465, 0.2402, 0.3563]], "relaxed_in": "r²SCAN+rVV10", "starting_structure": "a calculated one from the Materials Project"}, "values": {"net_doping_per_cm3": [1e+18, 1e+19, 1e+20, 1e+21], "seebeck_coefficient_microvolt_per_K": {"300 K": [-298, -124, -35, null], "600 K": [-391, -204, -82, null], "900 K": [-463, -273, -135, null]}, "seebeck_coefficient_with_scattering_by_density_of_states_microvolt_per_K": {"300 K": [-245, -83, -6, null], "600 K": [-332, -147, -13, null], "900 K": [-388, -197, -38, null]}, "seebeck_coefficient_by_axis_microvolt_per_K": {"a": {"300 K": [-297, -124, -35, null], "600 K": [-391, -204, -81, null], "900 K": [-463, -272, -135, null]}, "c": {"300 K": [-298, -125, -35, null], "600 K": [-392, -204, -84, null], "900 K": [-464, -274, -136, null]}}, "conductivity_over_relaxation_time_1e18_per_ohm_m_s": {"300 K": [0.13, 1.2, 8.9, null], "600 K": [0.12, 1.1, 8.3, null], "900 K": [0.096, 0.93, 6.9, null]}, "conductivity_over_relaxation_time_by_axis_1e18_per_ohm_m_s": {"a": {"300 K": [0.15, 1.4, 10, null], "600 K": [0.14, 1.3, 9.7, null], "900 K": [0.11, 1.1, 8.0, null]}, "c": {"300 K": [0.083, 0.79, 5.8, null], "600 K": [0.076, 0.73, 5.5, null], "900 K": [0.064, 0.61, 4.6, null]}}, "fermi_level_above_the_conduction_band_bottom_eV": {"300 K": [-0.02, 0.07, 0.3, null], "600 K": [-0.1, 0.03, 0.27, null], "900 K": [-0.22, -0.03, 0.22, null]}, "conductivity_mass_in_electron_masses": {"300 K": [0.22, 0.23, 0.32, null], "600 K": [0.24, 0.25, 0.34, null], "900 K": [0.29, 0.3, 0.41, null]}, "seebeck_mass_in_electron_masses": {"300 K": [0.22, 0.22, 0.25, null], "600 K": [0.23, 0.23, 0.31, null], "900 K": [0.26, 0.27, 0.38, null]}, "highest_power_factor_over_relaxation_time_1e10_W_per_m_K2_s": {"300 K": 4.9, "600 K": 14, "900 K": 20}, "doping_at_that_power_factor_per_cm3": {"300 K": 5e+20, "600 K": 7e+20, "900 K": 7e+20}, "seebeck_coefficient_at_that_power_factor_microvolt_per_K": {"300 K": -45, "600 K": -73, "900 K": -93}, "with_a_coefficient_of_at_least_100_microvolt_per_K": {"highest_power_factor_over_relaxation_time_1e10_W_per_m_K2_s": {"300 K": 1.9, "600 K": 5.2, "900 K": 20}, "doping_at_that_power_factor_per_cm3": {"300 K": 9e+18, "600 K": 3e+19, "900 K": 5e+20}, "seebeck_coefficient_at_that_power_factor_microvolt_per_K": {"300 K": -134, "600 K": -127, "900 K": -100}}, "gap_of_these_bands_eV": 1.97}, "ground_state": {"method": "r²SCAN+rVV10", "program": "dft", "energy_above_hull_meV_per_atom": 14, "magnetic_order": "none"}, "notes_on_the_results": {"notes": ["The bands are r²SCAN's, corrected by a fit to HSE06's own levels at 36 k-points. Near the edges the fit misses a point that is left out of it by about 3 meV, on average.", "The bands have a gap of 1.97 eV, against a gap of 1.49 eV in r²SCAN with spin–orbit coupling.", "Within 0.3 eV of their bottom, the conduction bands have minima at Γ (one valley).", "A null Seebeck coefficient at one doping is where the Fermi level would lie over 0.5 eV beyond the gap, which wasn't calculated.", "The highest power factor is sought among the dopings of 10¹⁷ to 10²¹ per cm³ that give the coefficient the carriers' own sign, and leave the Fermi level within 0.5 eV of the gap. At 300 and 600 K it is still rising at one of those limits. At 300, 600 and 900 K its coefficient is under 100 μV/K in size, so the carriers' own conduction of heat would leave a poor thermoelectric."]}, "run_times": {"this_property": ["r²SCAN single point, 2 runs (7 atoms): 7 s (4×4×4 k-mesh) and 19 s (200 k-points) on 4 vCPUs (Intel Xeon).", "r²SCAN single point with band energies, 2 runs (7 atoms, 4×4×4 k-mesh): 6 s (bands at 3 k-points) and 59 s (bands at 62 k-points) on 4 vCPUs (AMD EPYC).", "r²SCAN+SOC single point with band energies, 3 runs (7 atoms, 4×4×4 k-mesh): from 11 s (bands at 30 k-points) to 43 s (bands at 132 k-points) on 16 vCPUs, summing to 72 s.", "r²SCAN+SOC single point with band energies, 3 runs (7 atoms, 4×4×4 k-mesh): from 29 s (bands at 3 k-points) to 33 s (bands at 4 k-points) on 4 vCPUs (Intel Xeon), summing to 95 s.", "Gaussian-process model of a hybrid's correction to the bands, 3 runs: 1 to 2 s each on 4 vCPUs (AMD EPYC), summing to 4 s.", "HSE06+SOC single point with band energies, 2 runs (7 atoms, 3×3×3 k-mesh, light settings): 2.7 min (bands at 12 k-points) and 5.0 min (bands at 18 k-points) on 16 vCPUs (Intel Xeon).", "BoltzTraP2, band interpolation and Boltzmann transport (7 atoms, 10 bands, 135 irreducible k-points): 9 s on 4 vCPUs (AMD EPYC).", "BoltzTraP2, band interpolation and search for valleys (7 atoms, 10 bands, 135 irreducible k-points): 7 s on 4 vCPUs (AMD EPYC).", "Together these used 2.6 vCPU-hours."]}}